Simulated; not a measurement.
{"formula": "C11H9F3RuS", "space_group": "P-1", "property": "spin–orbit splittings at the band edges", "method": {"name": "r²SCAN with spin–orbit coupling", "program": "dft", "known_error": "In our tests on 11 semiconductors with no atom heavier than tellurium, r²SCAN's split-off energies were typically 5% under the measured ones (in Carrier and Wei, arXiv:cond-mat/0403409), while its gaps are usually too narrow, and its spin splittings have had only one test against measurement (Sakano et al., arXiv:1205.3005)."}, "notes": ["The bands, and so the gap, were made self-consistent with spin–orbit coupling, with no atom moved.", "The crystal has an inversion, which with time reversal keeps every level twofold, so no band's spins are split.", "Coordinates of k are in the reciprocal axes of the conventional cell.", "The remaining notes are on the crystal's structure and ground state.", "In a crystal of molecules, the gap in r²SCAN+rVV10 was typically 35 to 45% narrower than by G₀W₀ in our tests."], "structure": {"cell": {"a": 5.567, "b": 9.761, "c": 10.079, "alpha": 87.66, "beta": 87.76, "gamma": 75.1}, "sites": [["Ru", "2i", 0.0576, 0.293, 0.1922], ["C", "2i", 0.0985, 0.4781, 0.7972], ["C", "2i", 0.0975, 0.5406, 0.6666], ["C", "2i", 0.0783, 0.1682, 0.0134], ["C", "2i", 0.138, 0.8729, 0.7939], ["C", "2i", 0.1637, 0.8113, 0.9251], ["C", "2i", 0.1232, 0.0678, 0.2253], ["C", "2i", 0.1542, 0.3931, 0.3649], ["C", "2i", 0.1531, 0.4947, 0.1537], ["C", "2i", 0.2466, 0.8099, 0.3492], ["C", "2i", 0.2562, 0.0938, 0.1059], ["C", "2i", 0.3096, 0.4152, 0.2541], ["H", "2i", 0.1176, 0.202, 0.9133], ["H", "2i", 0.2607, 0.4193, 0.8491], ["H", "2i", 0.2584, 0.5382, 0.6027], ["H", "2i", 0.215, 0.3354, 0.4563], ["H", "2i", 0.2122, 0.5305, 0.058], ["H", "2i", 0.2855, 0.8777, 0.7222], ["H", "2i", 0.3375, 0.7589, 0.9705], ["H", "2i", 0.4555, 0.0607, 0.0917], ["H", "2i", 0.5098, 0.3781, 0.2468], ["S", "2i", 0.2625, 0.9903, 0.3721], ["F", "2i", 0.0134, 0.796, 0.3451], ["F", "2i", 0.3573, 0.7285, 0.4517], ["F", "2i", 0.3638, 0.755, 0.2365]], "relaxed_in": "r²SCAN+rVV10", "starting_structure": "a measured one from the Crystallography Open Database"}, "values": {"r²SCAN_gap_without_the_coupling_eV": 3.95, "r²SCAN_gap_with_the_coupling_eV": 3.94, "valence_top_at": "zone-boundary point k = (0, 0.5, 0.5)", "conduction_bottom_at": "near k = (0.1, 0.38, −0.45)", "valence_spin_splitting_meV": 0, "valence_spin_splitting_coefficient_α_eV_Å": 0, "conduction_spin_splitting_meV": 0, "conduction_spin_splitting_coefficient_α_eV_Å": 0}, "ground_state": {"method": "r²SCAN+rVV10", "program": "dft", "energy_above_hull_meV_per_atom": 289, "magnetic_order": "none"}, "notes_on_the_results": {"notes": ["Without the coupling, neither edge is a threefold level that lies clear of the other bands, so no split-off energy is given.", "The remaining notes are on the crystal's structure and ground state.", "Its volume ends 6% smaller than in the measured structure from which it began. The calculation leaves out thermal and zero-point expansion."]}, "run_times": {"this_property": ["r²SCAN single point, 2 runs (50 atoms): 10 s (20 k-points) and 37 s (84 k-points) on 16 vCPUs (Intel Xeon).", "r²SCAN single point with band energies, 3 runs (50 atoms, 20 k-points): from 13 s (bands at 15 k-points) to 18 s (bands at 75 k-points) on 16 vCPUs, summing to 46 s.", "r²SCAN+SOC single point with band energies (50 atoms, 20 k-points, with a search for the band edges over many further k-points): 69 s on 16 vCPUs (Intel Xeon).", "Together these used 43 vCPU-minutes."]}}